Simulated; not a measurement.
{"formula": "CsMnSb", "space_group": "P4/nmm", "property": "magnetocrystalline anisotropy and orbital moments", "method": {"name": "r²SCAN with spin–orbit coupling, in the projected form, by second variation", "program": "dft", "known_error": "On insulators with first-row d³ or high-spin d⁵ ions in our tests, it missed the measured anisotropy by up to 0.35 meV per magnetic atom. On eight of those in the DFT code, second variation missed by up to 0.13 meV, which was half of that crystal's measured value, and gave the wrong sign for one with a tiny anisotropy. r²SCAN has no unique form for spins that can tilt. On 60 random magnets with small cells, in the DFT code but with older PAW data and coarser k-meshes, the spin–orbit part in its multicollinear form, which we trust less, differed from the projected form's by a median of 21%, and had the other sign for 6. In the projected form, second variation came within 10% of self-consistent runs for 56 of the 58 of those that had both."}, "notes": ["In the calculated order, spins are opposed in all of the Mn–Mn pairs at 3.34 Å and in none at 4.73 Å. The real crystal's pattern can be another.", "None of the insulators with first-row d³ or high-spin d⁵ ions that we set against measurement had a measured anisotropy over 0.3 meV per magnetic atom. Where the calculated one was larger, PBE and r²SCAN have differed by as much as a factor of two or three.", "The anisotropy is for 0 K, and includes the dipolar energy. We haven't tested the orbital moments against measurements.", "The remaining notes are on the crystal's structure and ground state.", "Without a U, the gap in r²SCAN+rVV10 of a compound with moments on an open d shell can be several times too narrow.", "With spin–orbit coupling a gap in r²SCAN+rVV10 is usually too narrow, so it needn't be nearer the real one than the gap without.", "r²SCAN+rVV10 can choose the wrong magnetic order, or give one to a crystal that really has none."], "values": {"anisotropy_constant_MJ_per_m3": 0.67, "anisotropy_energy_meV_per_magnetic_atom": 0.42, "easy_axis": "c", "direction_is_clear_of_the_known_error": true, "orbital_moments_μB": {"spins along c": {"Mn": 0.032}, "spins along a": {"Mn": 0.021}}}, "structure": {"origin_choice": 2, "cell": {"a": 4.726, "c": 8.914}, "sites": [["Cs", "2c", 0.25, 0.25, 0.358], ["Mn", "2a", 0.75, 0.25, 0], ["Sb", "2c", 0.25, 0.25, 0.8306]], "relaxed_in": "r²SCAN+rVV10", "starting_structure": "a calculated one from the Materials Project"}, "ground_state": {"method": "r²SCAN+rVV10", "program": "dft", "energy_above_hull_meV_per_atom": 0, "magnetic_order": "antiferromagnetic"}, "notes_on_the_results": {"notes": ["Spin–orbit coupling is added to the collinear state by second variation. In r²SCAN the spin moments within atomic spheres are Mn ±4.29 μB. Without spin–orbit coupling, and on a rough k-mesh, the gap is about 1.0 eV.", "The easy axis is c. Spins at right angles to it, along a, cost 0.42 meV per magnetic atom more, so K = 0.67 MJ/m³.", "In meV per magnetic atom, the energy along a less that along c is made of +0.361 from spin–orbit coupling in second variation and +0.055 from the dipolar fields between the atoms (without a sample's shape). Half the change in each element's spin–orbit energy is Cs +0.000, Mn +0.145, Sb +0.206. That splits what two elements cause together equally between them, and would add up to the first part if second order were exact.", "Orbital moments are means over a site's atoms, projected on orthogonalised (Löwdin) atomic orbitals, in second variation, and positive where parallel to the atom's spin.", "The dipolar part is summed over the spin density of the run without spin–orbit coupling. It leaves out each atom's field on itself, taking an atom to be all the points that lie nearest to it. With touching spheres as the atoms, it would be +0.057 meV per magnetic atom, in place of +0.055.", "In its projected form, r²SCAN sees the spin density only along the direction that is being tested, so a tilt of the spins away from that direction has no exchange field.", "The finest k-mesh has 288 points, with a smearing of 0.05 eV. The directions are compared by their free energies at that smearing. The PAW data and the cutoff, of 528 eV, are the defaults of the DFT code."]}, "run_times": {"this_property": ["r²SCAN single point (12 atoms, 36 k-points, spin-polarised): 15 s on 4 vCPUs (Intel Xeon).", "NumPy and SciPy, dipolar sum over the spin density: 13 s on 4 vCPUs (Intel Xeon).", "r²SCAN single point with force-theorem magnetic anisotropy, continued from the converged state, 2 runs (12 atoms, 36 k-points, spin-polarised): 47 s and 1.9 min (288-point k-mesh for the non-self-consistent bands) on 4 vCPUs (Intel Xeon).", "Together these used 12 vCPU-minutes."]}}